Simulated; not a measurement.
{"formula": "SrIn2S4", "space_group": "Cccm", "property": "large polarons", "method": {"name": "r²SCAN+rVV10, by Fröhlich's model and Feynman's solution of it, from the band masses, the Born charges and the vibrations at Γ, with the response to a field in r²SCAN", "program": "dft", "known_error": "In our tests on six simple semiconductors and halides, the electrons' coupling lay within 20% of the value that follows from measurements in five (listed by Devreese, arXiv:cond-mat/0004497) and was half of it in CuCl (whose measured phonon we took from memory), and holes, edges of d or f bands and compounds of Pb, Bi or Po weren't tested."}, "notes": ["Spin–orbit coupling is left out. Where an edge is made of the levels of In, other than s levels, it can change that carrier's mass severalfold, and the other values change with the mass.", "Masses are in electron masses, at the polar phonons' energy from each band edge, and α is the Fröhlich coupling. The model leaves out short-range forces, which can trap a carrier whatever its α.", "Here k is in the reciprocal vectors of the cell that is given.", "The remaining notes are on the crystal's structure and ground state.", "The gap in r²SCAN+rVV10 is typically 20 to 30% too narrow, by our tests."], "caution": "Some of these results are doubtful; see the notes after them.", "structure": {"cell": {"a": 6.543, "b": 10.41, "c": 10.543}, "sites": [["Sr", "4a", 0, 0, 0.25], ["In", "8l", 0.0034, 0.2772, 0], ["S", "8k", 0.25, 0.25, 0.1774], ["S", "8l", 0.2176, 0.9262, 0]], "relaxed_in": "r²SCAN+rVV10", "starting_structure": "a calculated one from the Open Quantum Materials Database"}, "values": {"electron_frohlich_coupling": 1.04, "electron_polaron_binding_meV": 35, "electron_polaron_mass_m_e": 0.35, "hole_frohlich_coupling": null, "hole_polaron_binding_meV": null, "hole_polaron_mass_m_e": null, "mean_longitudinal_polar_phonon_meV": 33}, "ground_state": {"method": "r²SCAN+rVV10", "program": "dft", "energy_above_hull_meV_per_atom": 16, "magnetic_order": "none"}, "notes_on_the_results": {"notes": ["ε∞ is 5.20 and ε₀ is 9.86, and 1/ε∞ − 1/ε₀, as a mean over directions, is 0.0912. The longitudinal polar modes that screen most lie between 24 and 43 meV.", "Electrons, at Γ: the conductivity mass is 0.29, and α uses ⟨√m⟩² = 0.30. Summed over the polar modes, α is 1.04, and with a mean phonon of 33 meV the length √(ħ/2mω) is 19.5 Å. The polaron is bound by 35.0 meV, and its mass is 0.35.", "Holes, at a point near k = (0, 0, 0.33): the conductivity mass is 0.80, and α uses ⟨√m⟩² = 1.1. Summed over the polar modes, α is 1.94, and with a mean phonon of 34 meV the length √(ħ/2mω) is 10.0 Å. The polaron is bound by 67.3 meV, and its mass is 1.3. With the band's anisotropy, the coupling is taken to add to the polaron's mass as α = 2.28 would in a round band. By direction and band, the masses run from about 0.47 to 5.3 or more, so one mass stands for them only roughly. None of these numbers for the holes counts as a value, since in r²SCAN+rVV10 another valley at a point near k = (0, 0.38, 0), or a flat stretch of the band, lies within 0.05 eV of their edge, and the model leaves that out.", "The remaining notes are on the crystal's structure and ground state.", "The crystal lies 16 meV per atom above another structure of this formula, a measured one (COD 8104369) in space group Fddd."]}, "run_times": {"this_property": ["r²SCAN+rVV10 finite-difference Γ-point phonons with their ground state (14 atoms, 48 k-points): 78 s on 16 vCPUs (Intel Xeon).", "r²SCAN DFPT permittivity and Born charges with their ground state (14 atoms, 48 k-points, further k-points of its own for the field's response): 16 s on 16 vCPUs (AMD EPYC).", "r²SCAN+rVV10 single point with band energies, 2 runs (14 atoms, 32 k-points): 9 s (bands at 56 k-points) and 29 s (bands at 105 k-points) on 16 vCPUs (Intel Xeon).", "r²SCAN+rVV10 single point with band energies, 4 runs (14 atoms, 32 k-points): from 12 s to 37 s (both of those: bands at 7 k-points) on 4 vCPUs (Intel Xeon), summing to 77 s.", "Together these used 40 vCPU-minutes."]}}